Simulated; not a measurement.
{"material": "amorphous SiO₂/largely crystalline HfO₂ with an oxide layer of 50% W and 50% Yb, at 10.9×10¹⁴ cations/cm²", "family": "thinner and thicker dipole layers between amorphous silica and largely crystalline hafnia", "design": {"dopant": "Yb", "codopant": "W", "share": 50, "cations": 12}, "added_cations_1e14_per_cm2": {"W": 5.44, "Yb": 5.44}, "method": "Learned potentials made this structure. NEP89 quenched the two films, and PET-MAD relaxed them, and then, with every mass set to 25 u, melted the middle of the stack at 5000 K, held it at 3200 K for 4.5 ps, cooled it to 1400 K in 9 ps and then to 100 K, and relaxed it. r²SCAN in VASP at 420 eV (PAW, Γ point, dipole correction) then relaxed it for up to 12 steps, towards 0.12 eV/Å. Atoms tagged 0 stayed where the potentials put them, and those tagged 2 moved as one body. A threshold shift is the vacuum step of a blank, which is the same stack with a layer of HfO₂, less this stack's. The learned potential is poor for open 4f shells, so it melted Lu in place of Yb, and only the DFT relaxation tells the two apart. There Yb is trivalent, with its 4f electrons held in the core, so their levels are left out of the gap. Our DFT code has no PAW file of Eu, Gd or Yb with 4f in the core, so VASP calculated these cells. The undoped ones are our DFT code's. The blank's layer has as many cations as this one. What HSE06 adds to the blank is taken from a blank with eight. No cell was tested for whether bonds still join the silica to the hafnia.", "check_against_measurements": "At this dose the method failed its check. With La, Al and Y, mean shifts from the blank were 0.37 V off, where predicting no shift gives 0.29, though the three came out in the measured order. From the stack with no layer, which wasn't the check's zero, they were 0.20 V off. The measured values were interpolated or scaled from other doses, and the other elements and quantities are unchecked at this one. No measured shift was compared for W. No measured shift was compared for Yb.", "limits": "There is no silicon channel, gate metal or fixed charge, and the layer was put at the interface by hand. The potentials have no explicit long-range electrostatics. PET-MAD's energies favour large dipoles more than r²SCAN's do, so it probably exaggerates differences between layers. The slab's free faces can set its gap. The melt's height is fixed by an assumed volume for each oxide, which the added thickness mostly repeats.", "note": "This is one small glass. Its step scatters from glass to glass by 0.6 to 1.2 V, depending on the layer, so only the mean of many is a prediction. A state's shares are of its weight inside VASP's PAW spheres, and another division would give other shares.", "zero_of_the_shifts": "The blank only adds HfO₂ to HfO₂, which should shift nothing, yet its vacuum step lies 0.41 ± 0.05 V from that of the stack with no layer, for an unknown cause. So the zero of these shifts is unsure by about that much, and those from the blank were mostly more negative than the measured ones. This layer's mean shift is negative from the blank and positive from the stack with no layer, so the calculation doesn't show which way it moves a threshold.", "threshold_shift_of_all_cells_V": {"mean": -0.281, "standard_error": 0.092, "cells": 128, "mean_from_the_stack_with_no_layer": 0.129}, "r2SCAN": {"vacuum_step_hafnia_less_silica_eV": -1.839, "slab_gap_eV": 2.645, "highest_filled_state_shares": {"O": 0.98, "Si": 0.01, "Hf": 0.0, "Yb": 0.02, "W": 0.0}, "lowest_empty_state_shares": {"O": 0.19, "Si": 0.0, "Hf": 0.08, "Yb": 0.01, "W": 0.72}, "threshold_shift_V": -0.106, "largest_force_left_eV_per_angstrom": 0.244, "dopants": {"W": {"effective_coordination_number": 4.66, "oxygen_bond_angstrom": 1.86, "share_of_its_oxygens_on_Si": 0.0, "share_of_its_oxygens_on_Hf": 0.61}, "Yb": {"effective_coordination_number": 5.22, "oxygen_bond_angstrom": 2.196, "share_of_its_oxygens_on_Si": 0.4, "share_of_its_oxygens_on_Hf": 0.4}}, "Si_O_Si_bridges": 44, "oxygens_on_one_Si": 8, "O_O_bonds": 0}, "structure_from_the_learned_potentials": {"cell_angstrom": [10.5, 10.5, 32.0], "elements": "O O O O O Si Si O O O O O O O Si O O Si O O O Si Si Si Si O O Si O O O Si O Si O O O O O O O Si O O O Si O Si O O Si Si O O Si O Si O O Si Si O O O Si O Si O O Si O Si Hf Hf Hf Hf Hf O O O O Hf O O Hf O Hf Hf Hf O O O O Hf O Hf O O O O O O O O O O O O O O O Hf Hf O Hf O Hf O O O Hf O Hf O O O O Hf O Hf O Hf Hf Hf O O O O O O O O O Hf Yb W O O O W O O O O O O Yb O W Yb W O W O O O O O O Yb W O O Yb Yb O O O O O O O O", "tags": "111011110011111000011110100010110000011011011000010000010010110001100001212121212122212122111222111222212211211212212212111122111111212212212211111111111111111111111111111111111111111", "positions_angstrom": [[2.489, 8.196, 13.022], [4.904, 7.802, 11.554], [1.87, 4.594, 10.298], [6.349, 4.383, 5.958], [6.674, 8.986, 9.446], [3.316, 7.4, 11.828], [3.111, 4.522, 11.291], [7.67, 7.501, 11.778], [3.03, 7.819, 6.31], [0.044, 4.913, 8.689], [10.354, 0.24, 10.212], [10.32, 7.383, 12.428], [9.09, 9.653, 12.251], [6.043, 5.507, 12.009], [0.947, 7.72, 13.54], [4.617, 9.996, 6.479], [5.6, 1.878, 5.964], [1.66, 4.864, 8.745], [2.139, 3.711, 7.713], [3.195, 5.835, 12.234], [4.441, 5.632, 15.324], [6.594, 3.995, 11.827], [2.44, 8.952, 9.639], [7.954, 4.515, 6.222], [6.287, 6.878, 11.189], [3.749, 8.804, 8.659], [10.024, 2.492, 7.644], [2.183, 3.877, 6.092], [4.329, 4.399, 10.257], [4.959, 3.397, 8.038], [0.9, 0.45, 12.673], [9.363, 3.228, 11.676], [3.728, 3.622, 5.662], [8.817, 10.15, 6.358], [9.662, 0.844, 5.627], [1.021, 2.878, 5.496], [1.15, 9.013, 8.657], [6.628, 3.45, 10.275], [6.427, 6.499, 9.611], [2.187, 6.271, 8.15], [0.161, 3.917, 12.275], [4.298, 2.166, 12.248], [5.723, 0.973, 8.437], [9.558, 8.297, 10.032], [2.971, 10.134, 10.537], [6.803, 7.678, 8.509], [1.872, 5.429, 5.683], [10.202, 9.527, 9.141], [5.679, 7.827, 7.34], [1.321, 6.382, 14.417], [5.149, 3.364, 6.41], [10.038, 2.383, 6.016], [9.385, 9.998, 7.86], [8.171, 4.303, 7.838], [5.798, 0.552, 6.855], [4.606, 1.897, 10.59], [9.48, 3.697, 8.586], [8.848, 3.365, 5.476], [9.166, 1.695, 12.131], [4.233, 8.568, 7.145], [9.124, 8.187, 11.592], [9.27, 3.183, 10.069], [7.244, 10.468, 6.475], [8.555, 5.945, 5.706], [9.135, 7.288, 6.425], [3.058, 3.26, 12.312], [5.184, 3.158, 9.603], [8.223, 7.359, 7.784], [0.26, 7.228, 6.603], [1.817, 6.752, 6.638], [8.934, 8.699, 5.624], [10.07, 0.397, 11.826], [0.964, 1.365, 26.088], [5.079, 4.807, 22.39], [3.559, 3.115, 25.003], [10.374, 8.224, 22.308], [8.807, 6.615, 24.979], [1.269, 8.007, 17.119], [2.442, 4.864, 24.707], [3.391, 9.16, 15.587], [7.687, 4.866, 24.695], [10.308, 9.275, 16.519], [4.93, 3.119, 26.476], [7.372, 10.109, 26.513], [6.224, 1.363, 26.099], [6.829, 8.803, 21.52], [3.56, 6.617, 25.0], [6.926, 1.556, 17.307], [8.805, 10.115, 24.978], [2.116, 3.112, 26.524], [0.903, 4.328, 20.522], [6.645, 1.072, 21.318], [3.767, 6.67, 22.942], [6.224, 4.865, 26.096], [10.174, 3.114, 26.455], [0.968, 4.862, 26.09], [7.238, 10.12, 18.512], [9.676, 3.688, 15.423], [9.041, 6.635, 22.83], [4.969, 1.371, 24.517], [4.969, 8.365, 24.516], [7.373, 6.615, 26.51], [2.115, 6.615, 26.516], [3.097, 9.926, 18.23], [7.688, 8.364, 24.692], [10.216, 1.368, 24.498], [5.892, 4.246, 20.523], [6.983, 2.584, 19.008], [10.217, 8.369, 24.5], [1.922, 6.567, 19.281], [9.156, 1.622, 20.743], [6.226, 8.362, 26.094], [4.837, 3.108, 19.167], [7.372, 3.116, 26.512], [0.968, 8.366, 26.087], [4.033, 2.054, 20.713], [3.557, 10.118, 24.999], [4.928, 10.118, 26.471], [4.205, 10.129, 22.817], [2.114, 10.116, 26.52], [1.618, 8.802, 18.997], [6.196, 6.421, 22.327], [5.053, 1.432, 22.412], [10.114, 5.452, 18.358], [10.175, 6.616, 26.454], [4.928, 6.616, 26.476], [9.025, 3.074, 22.841], [5.135, 8.299, 22.342], [6.447, 3.324, 16.186], [2.63, 6.774, 21.233], [3.979, 0.842, 13.025], [10.176, 4.857, 22.31], [8.805, 3.116, 24.98], [10.34, 1.544, 22.328], [2.441, 1.367, 24.704], [10.216, 4.863, 24.502], [8.664, 4.775, 20.948], [2.443, 8.369, 24.706], [4.967, 4.87, 24.517], [9.544, 10.158, 22.645], [10.172, 10.121, 26.453], [7.688, 1.364, 24.701], [7.31, 7.446, 18.898], [7.571, 3.007, 21.076], [8.156, 10.152, 20.58], [4.166, 10.376, 16.763], [2.405, 7.58, 10.515], [0.56, 3.041, 17.791], [0.99, 6.442, 22.382], [1.214, 4.902, 18.555], [5.643, 2.996, 12.694], [2.698, 3.462, 19.241], [1.093, 3.295, 22.648], [4.907, 1.484, 17.963], [4.855, 4.804, 17.945], [1.392, 2.575, 15.05], [2.239, 0.242, 14.18], [2.028, 5.228, 16.98], [2.358, 3.093, 21.184], [7.749, 6.765, 20.957], [6.927, 8.536, 17.595], [5.996, 10.466, 16.28], [10.486, 2.32, 16.276], [8.858, 1.435, 16.702], [1.467, 8.619, 21.051], [3.375, 4.855, 21.209], [0.572, 8.856, 14.608], [6.877, 6.286, 16.555], [4.085, 7.99, 20.698], [2.767, 7.013, 15.907], [5.72, 4.992, 16.396], [1.516, 1.468, 21.079], [6.274, 3.163, 22.724], [0.748, 4.329, 14.123], [5.069, 10.242, 9.997], [0.633, 0.5, 16.006], [9.288, 8.246, 20.701], [8.108, 4.028, 12.331], [8.354, 8.655, 16.434], [3.608, 3.014, 22.84], [10.493, 9.724, 18.497], [3.444, 1.17, 15.867], [5.165, 8.322, 17.326]]}, "structure_after_r2SCAN": {"cell_angstrom": [10.5, 10.5, 32.0], "elements": "O O O O O Si Si O O O O O O O Si O O Si O O O Si Si Si Si O O Si O O O Si O Si O O O O O O O Si O O O Si O Si O O Si Si O O Si O Si O O Si Si O O O Si O Si O O Si O Si Hf Hf Hf Hf Hf O O O O Hf O O Hf O Hf Hf Hf O O O O Hf O Hf O O O O O O O O O O O O O O O Hf Hf O Hf O Hf O O O Hf O Hf O O O O Hf O Hf O Hf Hf Hf O O O O O O O O O Hf Yb W O O O W O O O O O O Yb O W Yb W O W O O O O O O Yb W O O Yb Yb O O O O O O O O", "tags": "111011110011111000011110100010110000011011011000010000010010110001100001212121212122212122111222111222212211211212212212111122111111212212212211111111111111111111111111111111111111111", "positions_angstrom": [[2.628, 8.099, 13.017], [5.001, 7.754, 11.543], [1.932, 4.559, 10.281], [6.349, 4.383, 5.958], [6.688, 8.99, 9.44], [3.418, 7.356, 11.781], [3.196, 4.482, 11.232], [7.765, 7.431, 11.781], [3.03, 7.819, 6.31], [0.044, 4.913, 8.689], [10.387, 0.22, 10.228], [10.439, 7.349, 12.425], [9.13, 9.606, 12.252], [6.142, 5.442, 11.986], [1.105, 7.525, 13.531], [4.617, 9.996, 6.479], [5.6, 1.878, 5.964], [1.66, 4.864, 8.745], [2.139, 3.711, 7.713], [3.318, 5.781, 12.178], [4.84, 5.358, 15.262], [6.665, 3.919, 11.815], [2.442, 8.936, 9.638], [7.954, 4.515, 6.222], [6.381, 6.824, 11.189], [3.749, 8.804, 8.659], [10.024, 2.492, 7.644], [2.183, 3.877, 6.092], [4.421, 4.327, 10.244], [4.959, 3.397, 8.038], [1.005, 0.194, 12.709], [9.453, 3.188, 11.697], [3.728, 3.622, 5.662], [8.817, 10.15, 6.358], [9.662, 0.844, 5.627], [1.021, 2.878, 5.496], [1.15, 9.013, 8.657], [6.686, 3.34, 10.272], [6.469, 6.486, 9.602], [2.187, 6.271, 8.15], [0.243, 3.916, 12.269], [4.348, 2.12, 12.244], [5.723, 0.973, 8.437], [9.6, 8.273, 10.033], [2.992, 10.104, 10.548], [6.803, 7.678, 8.509], [1.872, 5.429, 5.683], [10.202, 9.527, 9.141], [5.679, 7.827, 7.34], [1.574, 6.14, 14.292], [5.149, 3.364, 6.41], [10.038, 2.383, 6.016], [9.385, 9.998, 7.86], [8.171, 4.303, 7.838], [5.798, 0.552, 6.855], [4.618, 1.854, 10.591], [9.48, 3.697, 8.586], [8.848, 3.365, 5.476], [9.363, 1.659, 12.195], [4.233, 8.568, 7.145], [9.214, 8.134, 11.606], [9.311, 3.177, 10.086], [7.244, 10.468, 6.475], [8.555, 5.945, 5.706], [9.135, 7.288, 6.425], [3.097, 3.243, 12.315], [5.248, 3.065, 9.572], [8.223, 7.359, 7.784], [0.26, 7.228, 6.603], [1.817, 6.752, 6.638], [8.934, 8.699, 5.624], [10.176, 0.31, 11.862], [1.505, 1.005, 26.006], [5.613, 4.467, 22.323], [4.1, 2.755, 24.921], [10.863, 7.85, 22.244], [9.348, 6.255, 24.897], [1.836, 7.737, 17.112], [2.984, 4.504, 24.625], [3.796, 8.907, 15.493], [8.228, 4.506, 24.613], [10.785, 8.963, 16.64], [5.471, 2.759, 26.394], [7.913, 9.749, 26.431], [6.765, 1.003, 26.017], [7.285, 8.455, 21.403], [4.101, 6.257, 24.918], [7.333, 1.306, 17.233], [9.346, 9.755, 24.896], [2.657, 2.752, 26.442], [1.426, 4.007, 20.477], [7.202, 0.713, 21.298], [4.276, 6.317, 22.871], [6.765, 4.505, 26.014], [10.715, 2.754, 26.372], [1.51, 4.502, 26.007], [7.696, 9.864, 18.458], [10.298, 3.544, 15.37], [9.544, 6.262, 22.765], [5.51, 1.011, 24.435], [5.51, 8.005, 24.434], [7.914, 6.255, 26.428], [2.656, 6.255, 26.434], [3.614, 9.661, 18.196], [8.23, 8.004, 24.61], [10.757, 1.008, 24.416], [6.454, 3.966, 20.474], [7.46, 2.256, 18.976], [10.758, 8.009, 24.418], [2.463, 6.23, 19.234], [9.686, 1.265, 20.672], [6.767, 8.002, 26.012], [5.346, 2.859, 19.118], [7.913, 2.756, 26.43], [1.509, 8.006, 26.005], [4.594, 1.756, 20.647], [4.098, 9.758, 24.917], [5.469, 9.758, 26.389], [4.73, 9.785, 22.755], [2.655, 9.756, 26.438], [2.218, 8.459, 18.998], [6.694, 6.094, 22.28], [5.589, 1.081, 22.335], [10.64, 5.119, 18.304], [10.716, 6.256, 26.372], [5.469, 6.256, 26.394], [9.555, 2.707, 22.772], [5.622, 7.953, 22.252], [6.887, 3.072, 16.109], [3.118, 6.393, 21.195], [4.061, 0.784, 13.0], [10.684, 4.5, 22.242], [9.346, 2.756, 24.898], [10.86, 1.183, 22.242], [2.982, 1.007, 24.622], [10.758, 4.503, 24.42], [9.186, 4.408, 20.891], [2.984, 8.009, 24.624], [5.508, 4.51, 24.434], [10.059, 9.801, 22.572], [10.713, 9.761, 26.371], [8.229, 1.004, 24.619], [7.712, 7.162, 18.859], [8.093, 2.654, 21.002], [8.672, 9.779, 20.511], [4.59, 10.113, 16.665], [2.466, 7.546, 10.499], [1.134, 2.742, 17.684], [1.485, 6.078, 22.33], [1.759, 4.576, 18.462], [5.674, 2.96, 12.692], [3.214, 3.15, 19.176], [1.608, 2.946, 22.593], [5.364, 1.301, 17.862], [5.362, 4.568, 17.923], [1.723, 2.111, 14.794], [2.424, 0.008, 14.185], [2.527, 4.993, 16.875], [2.874, 2.752, 21.132], [8.228, 6.39, 20.873], [7.372, 8.269, 17.545], [6.436, 10.233, 16.202], [10.921, 2.061, 16.187], [9.264, 1.298, 16.599], [1.958, 8.238, 21.032], [3.928, 4.502, 21.148], [0.822, 8.583, 14.697], [7.341, 6.031, 16.46], [4.516, 7.672, 20.641], [3.137, 6.759, 15.702], [6.16, 4.743, 16.327], [2.052, 1.111, 21.013], [6.789, 2.812, 22.635], [1.331, 4.013, 13.907], [5.082, 10.213, 10.015], [1.056, 0.195, 16.132], [9.768, 7.859, 20.656], [8.16, 3.912, 12.362], [8.848, 8.368, 16.438], [4.135, 2.656, 22.786], [11.031, 9.33, 18.606], [3.805, 0.921, 15.83], [5.621, 8.053, 17.199]]}, "run_times": ["melt and quench of 2 cells with the learned potential PET-MAD, 64 runs (183 atoms): 2,363 to 5,221 s each on 4 vCPUs (AMD EPYC, Intel Xeon).", "r²SCAN relaxation in VASP, 128 runs (183 atoms): 1,918 to 6,652 s each on 16 vCPUs (AMD EPYC, Intel Xeon).", "HSE06 single point in VASP, 4 runs (183 atoms): 1,917 to 3,871 s each on 16 vCPUs (AMD EPYC)."]}